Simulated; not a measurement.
{"formula": "C8H12S2", "space_group": "Cmce", "property": "spin–orbit splittings at the band edges", "method": {"name": "r²SCAN with spin–orbit coupling", "program": "dft", "known_error": "In our tests on 11 semiconductors with no atom heavier than tellurium, r²SCAN's split-off energies were typically 5% under the measured ones (in Carrier and Wei, arXiv:cond-mat/0403409), while its gaps are usually too narrow, and its spin splittings have had only one test against measurement (Sakano et al., arXiv:1205.3005)."}, "notes": ["The bands, and so the gap, were made self-consistent with spin–orbit coupling, with no atom moved.", "The crystal has an inversion, which with time reversal keeps every level twofold, so no band's spins are split.", "The remaining notes are on the crystal's structure and ground state.", "In a crystal of molecules, the gap in r²SCAN+rVV10 was typically 35 to 45% narrower than by G₀W₀ in our tests."], "values": {"r²SCAN_gap_without_the_coupling_eV": 3.38, "r²SCAN_gap_with_the_coupling_eV": 3.38, "valence_top_at": "Γ", "conduction_bottom_at": "Γ", "valence_spin_splitting_meV": 0, "valence_spin_splitting_coefficient_α_eV_Å": 0, "conduction_spin_splitting_meV": 0, "conduction_spin_splitting_coefficient_α_eV_Å": 0}, "structure": {"cell": {"a": 13.406, "b": 7.301, "c": 8.111}, "sites": [["C", "16g", 0.0499, 0.2437, 0.0525], ["C", "16g", 0.117, 0.114, 0.1398], ["H", "16g", 0.0769, 0.0107, 0.211], ["H", "16g", 0.0882, 0.1514, 0.4818], ["H", "16g", 0.1663, 0.1889, 0.2238], ["S", "8d", 0.2036, 0, 0]], "relaxed_in": "r²SCAN+rVV10", "starting_structure": "a measured one from the Crystallography Open Database"}, "ground_state": {"method": "r²SCAN+rVV10", "program": "dft", "energy_above_hull_meV_per_atom": 143, "magnetic_order": "none"}, "notes_on_the_results": {"notes": ["Without the coupling, neither edge is a threefold level that lies clear of the other bands, so no split-off energy is given.", "The remaining notes are on the crystal's structure and ground state.", "Its volume ends 8% smaller than in the measured structure from which it began. The calculation leaves out thermal and zero-point expansion."]}, "run_times": {"this_property": ["r²SCAN single point (44 atoms, 36 k-points): 10 s on 4 vCPUs (Intel Xeon).", "r²SCAN single point (44 atoms, 90 k-points): 7 s on 16 vCPUs (AMD EPYC).", "r²SCAN single point with band energies, 2 runs (44 atoms, 36 k-points): 6 s (bands at 4 k-points) and 10 s (bands at 51 k-points) on 16 vCPUs (AMD EPYC).", "r²SCAN+SOC single point with band energies (44 atoms, 36 k-points, with a search for the band edges over many further k-points): 14 s on 16 vCPUs (AMD EPYC).", "Together these used 11 vCPU-minutes."]}}